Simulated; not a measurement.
{"formula": "PtSnS4", "space_group": "P2/m", "property": "Bader charges", "method": {"name": "r²SCAN+rVV10, with Bader's analysis of the density", "program": "our DFT code", "known_error": "In our tests on over 100 crystals, our DFT code's and VASP's mean charges of an element differed by 0.01 e in the median, and by about 0.3 e at most, in perchlorates, where our DFT code's match a calculation with all the electrons."}, "notes": ["Sites are numbered by element in the order of the structure's list, and are given only where an element's atoms differ by 0.05 e or more.", "A Bader charge is not an oxidation state: in a salt it's usually smaller, and in an alloy it also counts how the atoms share the space.", "Our own script averages the atoms' charges, and gives any maximum of the density on a bond between two like atoms of a non-metal or metalloid to those atoms.", "The values leave out spin–orbit coupling.", "The remaining notes are on the crystal's structure and ground state.", "The gap in r²SCAN+rVV10 is typically 20 to 30% too narrow, by our tests."], "caution": "The crystal's structure or ground state is in some doubt; see the notes after the results.", "values": {"mean_charges_e": {"Pt": 0.54, "Sn": 1.65, "S": -0.55}, "charges_of_unlike_sites_e": {"S1": -0.66, "S2": -0.43}, "mean_basin_volumes_Å3": {"Pt": 15.9, "Sn": 14.6, "S": 23.8}}, "structure": {"cell": {"a": 6.223, "b": 3.61, "c": 5.586, "beta": 90.84}, "sites": [["Pt", "1a", 0, 0, 0], ["Sn", "1e", 0.5, 0.5, 0], ["S", "2m", 0.3162, 0, 0.2512], ["S", "2n", 0.1447, 0.5, 0.7693]], "relaxed_in": "r²SCAN+rVV10", "starting_structure": "a calculated one from the Open Quantum Materials Database"}, "ground_state": {"method": "r²SCAN+rVV10", "program": "our DFT code", "energy_above_hull_meV_per_atom": 7, "magnetic_order": "none"}, "notes_on_the_results": {"notes": ["The remaining notes are on the crystal's structure and ground state.", "The crystal's relaxation moved far from the starting structure."]}, "run_times": {"this_property": ["Our DFT code, r²SCAN+rVV10 single point with Bader charges (6 atoms, 288 k-points): 15 s on 4 vCPUs (AMD EPYC)."]}}